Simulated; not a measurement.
{"reaction": "Sr(MeCp)2 → Sr(MeCp) + MeCp", "what": "Loss of MeCp from bis(methylcyclopentadienyl)strontium as a radical, in the gas", "ligands": {"MeCp": "methylcyclopentadienyl"}, "about": "Each species is calculated as one uncharged molecule in vacuum, in its lowest form found, whatever its form in a real solid, liquid or vapour. Molecules are chosen to fill series, and some have never been made.", "series": ["Loss of MeCp from M(MeCp)2 as a radical, in the gas", "Loss of X from SrX2 as a radical, in the gas"], "method": {"program": "The DFT code, in Gaussian basis sets, with all electrons and scalar relativity (X2C).", "structures": "Shapes, conformers and spins were searched with the learned potential OrbMol-v2. The lowest few of each spin were then relaxed in PBE0-D3(BJ), which also gave the harmonic vibrations. That used x2c-TZVPPall on C and H, and the energies' basis on other atoms.", "energies": "Single points on those structures, each with a search for lower electronic states, in x2c-TZVPPall (quadruple zeta from K on) with added diffuse functions, and with no counterpoise correction. Open shells are unrestricted, and so is a singlet where that lowers it. Each species has the spin that is lowest in ωB97M-V, which is the main method. ωB97M(2) is a double hybrid.", "CCSD(T)": "On restricted Hartree–Fock orbitals, in x2c-TZVPPall, plus MP2's change on going to x2c-QZVPPall with added diffuse functions. Hf to Hg instead have cc-pwCVTZ-PP and cc-pwCVQZ-PP, with core potentials. The valence is correlated, with any shells just under it, and the rest is frozen. It isn't extrapolated to a complete basis.", "thermal_terms": "An ideal gas at 1 bar, of rigid rotors with PBE0-D3(BJ)'s unscaled harmonic vibrations. The entropy of modes under about 100 cm⁻¹ is damped by Grimme's formula. Only one conformer counts, so entropies and free energies of floppy molecules are rough. All the methods share these terms, and the spin–orbit shift.", "charges_and_bond_orders": "Intrinsic charges and spin populations come from the DFT code's own form of intrinsic atomic orbitals, and bond orders are Wiberg–Mayer indices in similar orbitals.", "spin_orbit_coupling": "Its shift is that of self-consistent two-component PBE0, in a triple-zeta basis with spin–orbit core potentials on heavy atoms. A light degenerate radical has its first-order lowering instead, and a free F, Cl or Br atom has its hydride's shift plus that lowering (an atom's from the DFT code's built-in PBE atom)."}, "check_against_measurements": "This reaction counts as unchecked, as the check had too few cases like it. On 36 measured main-group bond enthalpies (nearly all to H, halogens or alkyls, and none of them to Ga or In), ωB97M-V is off by a mean of 10 kJ/mol (3.1%), and passes the marks that were set beforehand.", "check_of_the_search": "Of 139 random reactions that were searched again, with 2.5 times the effort and other random starts, 0 of 263 species and 2 of 32 saddles came out over 4 kJ/mol lower. The largest fall in a barrier was 41 kJ/mol (13%). The reaction enthalpies moved by a mean of 0.1 kJ/mol (0.04%). That leaves out 1 whose repeat hadn't ended.", "products_less_reactants": {"enthalpy_at_298_K_kJ_per_mol": {"ωB97M-V": 367.5, "PBE0-D3(BJ)": 348.0, "r²SCAN-D4": 343.2, "ωB97M(2)": 358.0, "CCSD(T)": 366.3}, "agreement": "The 5 values agree on its sign. They span 24 kJ/mol, or 7% of ωB97M-V's.", "its_parts_kJ_per_mol": {"ωB97M-V electronic energy": 376.2, "spin–orbit shift": 0.0, "PBE0-D3(BJ) zero-point energy": -8.4, "heating to 298 K": -0.3}, "PBE0-D3(BJ)_entropy_at_298_K_J_per_mol_K": 189, "ωB97M-V_Gibbs_energy_at_1_bar_kJ_per_mol": {"298 K": 311, "500 K": 271, "700 K": 230}, "D3(BJ)_dispersion's_part_of_PBE0's_value_kJ_per_mol": 13.7}, "the_broken_bond_in_PBE0-D3(BJ)": {"ligand": "MeCp", "binds": "by 5 of its 5 possible donor atoms", "distances_Å": {"Sr–C": [2.767, 2.768, 2.77, 2.771, 2.779]}, "sum_of_those_bonds'_orders": 0.35, "ligand's_intrinsic_charge_e": -0.96, "ligand's_Bader_charge_e": -0.76, "electronic_energy_to_part_the_unrelaxed_fragments_kJ_per_mol": 376, "their_relaxation_afterwards_kJ_per_mol": {"the rest": 0, "the ligand": -20}}, "ceilings_on_the_rate": {"method": "A rough ceiling, as no path was searched: the equilibrium constant, times the rate at which the two products would rejoin if every collision of hard spheres 5 Å across did so, and at most kT/h. A barrier to rejoining, a change of spin or the need to line up makes the real rate lower, perhaps by powers of ten. It's the forward rate alone, in the high-pressure limit, so a small molecule at a reactor's pressure can be far slower, and a surface far faster. The rates aren't checked against measurements, and an error of 10 kJ/mol changes one 8-fold at 300 °C. The methods share their entropies, whose error can be tenfold too, and isn't in the spread.", "200 °C": {"log10_of_the_rate_per_s": {"ωB97M-V": -20.8, "PBE0-D3(BJ)": -18.6, "r²SCAN-D4": -18.1, "ωB97M(2)": -19.7, "CCSD(T)": -20.6}, "spread_across_methods_in_powers_of_ten": 2.7, "in_ωB97M-V": {"set_by": "the products' parting", "ΔH_kJ_per_mol": 366, "log10_of_the_prefactor_of_exp(−ΔH/RT)_per_s": 19.6}}, "300 °C": {"log10_of_the_rate_per_s": {"ωB97M-V": -13.7, "PBE0-D3(BJ)": -11.9, "r²SCAN-D4": -11.4, "ωB97M(2)": -12.8, "CCSD(T)": -13.5}, "spread_across_methods_in_powers_of_ten": 2.2, "in_ωB97M-V": {"set_by": "the products' parting", "ΔH_kJ_per_mol": 364, "log10_of_the_prefactor_of_exp(−ΔH/RT)_per_s": 19.6}}, "400 °C": {"log10_of_the_rate_per_s": {"ωB97M-V": -8.7, "PBE0-D3(BJ)": -7.1, "r²SCAN-D4": -6.8, "ωB97M(2)": -7.9, "CCSD(T)": -8.6}, "spread_across_methods_in_powers_of_ten": 1.9, "in_ωB97M-V": {"set_by": "the products' parting", "ΔH_kJ_per_mol": 363, "log10_of_the_prefactor_of_exp(−ΔH/RT)_per_s": 19.5}}}, "species": [{"species": "Sr(MeCp)2", "name": "bis(methylcyclopentadienyl)strontium", "formula": "C12H14Sr", "spin": "singlet", "starts_relaxed": {"by the learned potential": 32, "by DFT, until clearly higher": 5}, "in_PBE0-D3(BJ)": {"bonds_to_the_centre": [{"ligand": "MeCp", "count": 2, "binds": "by 5 of its 5 possible donor atoms", "distances_Å": {"Sr–C": [2.767, 2.768, 2.77, 2.771, 2.779]}, "sum_of_those_bonds'_orders": 0.35, "ligand's_intrinsic_charge_e": -0.96}], "angles_degrees": {"MeCp–Sr–MeCp": [153]}, "centre's_charge_e": {"intrinsic": 1.91, "Bader": 1.52}, "dipole_moment_D": 1.9, "highest_filled_level_eV": -5.81, "orbital_gap_eV": 4.86, "zero_point_energy_kJ_per_mol": 579.4, "entropy_at_298_K_J_per_mol_K": 494, "strongest_harmonic_infrared_bands_[cm⁻¹,km/mol]": [[275, 52], [321, 51], [760, 244], [828, 86], [3035, 82]], "atoms_Å": "Sr 0.000 0.000 0.000; C 2.294 -0.466 -1.477; C 2.060 0.918 -1.624; C 1.734 1.632 -2.896; C 2.286 1.516 -0.365; C 2.667 0.508 0.550; C 2.672 -0.719 -0.139; H 2.243 -1.198 -2.273; H 1.178 2.554 -2.712; H 1.137 1.012 -3.569; H 2.643 1.908 -3.439; H 2.225 2.576 -0.155; H 2.949 0.661 1.583; H 2.959 -1.679 0.270; C -2.346 -0.149 -1.456; C -2.224 1.221 -1.138; C -2.038 2.342 -2.109; C -2.408 1.343 0.256; C -2.655 0.059 0.792; C -2.617 -0.865 -0.269; H -2.291 -0.567 -2.453; H -1.477 2.026 -2.991; H -1.506 3.184 -1.661; H -3.001 2.723 -2.462; H -2.413 2.275 0.808; H -2.880 -0.166 1.826; H -2.805 -1.928 -0.196"}}, {"species": "Sr(MeCp)", "name": "(methylcyclopentadienyl)strontium", "formula": "C6H7Sr", "spin": "doublet", "⟨S²⟩_in_ωB97M-V": 0.75, "starts_relaxed": {"by the learned potential": 24, "by DFT, until clearly higher": 1}, "in_PBE0-D3(BJ)": {"bonds_to_the_centre": [{"ligand": "MeCp", "count": 1, "binds": "by 5 of its 5 possible donor atoms", "distances_Å": {"Sr–C": [2.746, 2.747, 2.747, 2.748, 2.763]}, "sum_of_those_bonds'_orders": 0.39, "ligand's_intrinsic_charge_e": -0.98}], "centre's_charge_e": {"intrinsic": 0.98, "Bader": 0.78}, "centre's_intrinsic_spin_population": 0.97, "dipole_moment_D": 0.91, "highest_filled_level_eV": -3.55, "orbital_gap_eV": 2.0, "zero_point_energy_kJ_per_mol": 289.8, "entropy_at_298_K_J_per_mol_K": 362, "strongest_harmonic_infrared_bands_[cm⁻¹,km/mol]": [[250, 24], [774, 153], [837, 43], [3034, 36], [3092, 20]], "atoms_Å": "Sr 0.000 0.000 0.000; C 2.447 1.094 0.600; C 1.995 1.844 -0.507; C 2.629 1.897 -1.860; C 0.885 2.600 -0.072; C 0.664 2.329 1.296; C 1.631 1.397 1.712; H 3.306 0.436 0.601; H 1.899 2.118 -2.643; H 3.119 0.955 -2.116; H 3.393 2.679 -1.906; H 0.330 3.303 -0.679; H -0.097 2.779 1.918; H 1.747 1.002 2.712"}}, {"species": "MeCp", "name": "methylcyclopentadienyl radical", "formula": "C6H7", "smiles": "CC1=CC=C[CH]1", "spin": "doublet", "⟨S²⟩_in_ωB97M-V": 0.765}], "run_times": ["search over shapes, conformers and spins, with the learned potential OrbMol-v2, 3 runs (13 to 27 atoms): 31 to 107 s each on 4 vCPUs (AMD EPYC, Intel Xeon).", "PBE0-D3(BJ) relaxations and vibrations, in the DFT code (27 atoms): 459 s on 16 vCPUs (AMD EPYC).", "single points in four functionals, with PBE0's charges and bond orders, in the DFT code (27 atoms): 199 s on 16 vCPUs (AMD EPYC).", "PBE0-D3(BJ) relaxations and vibrations, in the DFT code (14 atoms): 311 s on 8 vCPUs (AMD EPYC).", "single points in four functionals, with PBE0's charges and bond orders, in the DFT code (14 atoms): 324 s on 8 vCPUs (AMD EPYC).", "PBE0-D3(BJ) relaxations and vibrations, in the DFT code (13 atoms): 57 s on 4 vCPUs (AMD EPYC).", "single points in four functionals, with PBE0's charges and bond orders, in the DFT code (13 atoms): 67 s on 4 vCPUs (AMD EPYC).", "PBE0 single points without and with spin–orbit coupling, in the DFT code (27 atoms): 26 s on 8 vCPUs (AMD EPYC).", "CCSD(T) in a triple-zeta basis, and MP2 in a quadruple-zeta one, in the DFT code (27 atoms): 62 s on one H200.", "PBE0 single points without and with spin–orbit coupling, in the DFT code, 2 runs (13 to 14 atoms): 19 to 148 s each on 4 vCPUs (AMD EPYC).", "CCSD(T) in a triple-zeta basis, and MP2 in a quadruple-zeta one, in the DFT code, in which at least one calculation stopped for want of memory (14 atoms): 125 s on 16 vCPUs (AMD EPYC).", "CCSD(T) in a triple-zeta basis, and MP2 in a quadruple-zeta one, in the DFT code (14 atoms): 1,399 s on 32 vCPUs (Intel Xeon).", "CCSD(T) in a triple-zeta basis, and MP2 in a quadruple-zeta one, in the DFT code (13 atoms): 118 s on 16 vCPUs (AMD EPYC).", "PBE0-D3(BJ) single points of the two unrelaxed fragments, in the DFT code (14 atoms): 19 s on 8 vCPUs (AMD EPYC)."]}